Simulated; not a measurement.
{"formula": "MgMn2(PO4)2", "space_group": "P-1", "property": "orbital make-up of the electronic states", "method": {"name": "r²SCAN+U (U = 1.7 eV on Mn), with Löwdin's projections of the states", "program": "our DFT code", "known_error": "In our tests on eleven compounds of Cr to Ni, VASP's U, which acts on other orbitals than our DFT code's, gave the d states 1 to 9 points more of the valence edge, in one made the lowest empty state another band's, and moved the d states' centre up by up to 0.4 eV and the anion's p down by up to 0.6 in the five where those were compared, while another choice of orbitals often changes a share by 10 to 60% of itself."}, "notes": ["Our DFT code projects the states on free atoms' orbitals, made orthogonal by Löwdin's method, and our own script averages over energy, so counts and shares are approximate.", "A shell's centre is the mean energy of the middle 80% of its filled states, over all its element's atoms, and its marks are the means around their 10% and 90% points. Its count includes its share of the bonds, so a formally empty shell has one too.", "What a shell has below the lowest energy that is counted, as in the 2s bands of N, O and F, is left out, so its count can be short.", "Energies are from the valence-band top, and states are counted down to −12 eV. A shell may have gaps between its marks, so its centre is a mean and needn't be a level. Weight in a distant band can pull a mark far out, and the centre too.", "The U lowers the filled states of the shell that it acts on and raises the empty ones, so these figures depend on its size.", "The shares of the highest filled and the lowest empty state are means over any states that are degenerate with them. Those within 0.3 eV can differ, since a flatter band nearby can outweigh that state.", "The remaining notes are on the crystal's structure and ground state.", "In our tests on oxides of divalent Mn or Ni, the gap in r²SCAN with a U was mostly too narrow, by up to 1.8 eV.", "r²SCAN+U can choose the wrong magnetic order, or give one to a crystal that really has none."], "caution": "Some of these results are doubtful; see the notes after them.", "structure": {"cell": {"a": 4.767, "b": 5.532, "c": 6.329, "alpha": 89.61, "beta": 83.91, "gamma": 71.16}, "sites": [["Mg", "1a", 0, 0, 0], ["Mn", "2i", 0.2734, 0.408, 0.2976], ["P", "2i", 0.3763, 0.2118, 0.7881], ["O", "2i", 0.1938, 0.2685, 0.0097], ["O", "2i", 0.2223, 0.4193, 0.6342], ["O", "2i", 0.3093, 0.7719, 0.1966], ["O", "2i", 0.3638, 0.9474, 0.7254]], "relaxed_in": "r²SCAN+U (U = 1.7 eV on Mn)", "starting_structure": "a calculated one from the Materials Project"}, "values": {"filled_shells": {"Mn 3d": {"electrons_per_atom": 5.2, "centre_eV": -2.26, "lower_mark_eV": -4.9, "upper_mark_eV": -0.6}, "P 3p": {"electrons_per_atom": 1.0, "centre_eV": -6.25, "lower_mark_eV": -7.0, "upper_mark_eV": -3.7}, "O 2p": {"electrons_per_atom": 5.1, "centre_eV": -4.0, "lower_mark_eV": -7.2, "upper_mark_eV": -1.5}}, "shares_within_0.3_eV_of_the_valence_band_top_percent": {"Mn 3d": 52, "O 2p": 43, "P 3p": 1, "the rest": 4}, "shares_within_0.3_eV_of_the_conduction_band_bottom_percent": {"Mn 3d": 7, "O 2p": 3, "P 3p": 1, "the rest": 89}, "shares_of_the_highest_filled_state_percent": {"Mn 3d": 52, "O 2p": 44, "P 3p": 1, "the rest": 3}, "shares_of_the_lowest_empty_state_percent": {"Mn 3d": 5, "O 2p": 1, "P 3p": 1, "the rest": 93}}, "ground_state": {"method": "r²SCAN+U", "program": "our DFT code", "energy_above_hull_meV_per_atom": 33, "magnetic_order": "antiferromagnetic"}, "notes_on_the_results": {"notes": ["The rest of the states lies in shells that aren't named, such as most elements' outer s, or in no orbital, as between the atoms. At the conduction-band bottom it is so large that the named shells are a poor description. Most metals' empty p shells aren't projected on, so their neighbours' counts and shares take in part of that weight.", "The remaining notes are on the crystal's structure and ground state.", "Learned potentials relaxed some other structures of this formula and put them higher, and DFT didn't calculate them, so one may still be lower."]}, "run_times": {"this_property": ["Our DFT code, r²SCAN+U single point with density of states (26 atoms, 80 k-points, 792-point k-mesh for the density of states, spin-polarised): 1.9 min on 16 vCPUs (AMD EPYC)."]}}